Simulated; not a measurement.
{"formula": "Hf4Ru3Ir", "space_group": "I4/mmm", "property": "relaxed structure and formation energy", "method": {"name": "r²SCAN", "program": "dft", "known_error": "On alloys and other crystals with few anions or none in our tests, it missed measured formation enthalpies by 0.05 eV per atom and volumes by 1.5% on average. Its competing phases and elements may have used any of our builds. Put on one zero, their energies agreed within 0.13 meV per atom in nine of ten, but about one magnetic run in fifty ended in another state."}, "notes": ["A learned potential took the relaxation's first steps, and DFT finished it. No distortion of lower symmetry was looked for, except any that an order of spins or orbitals brings, so the crystal may be unstable against one.", "The values with spin–orbit coupling rest on a further run, with no atom moved and the spins started along c. All the others leave it out.", "The hull is built from a list of measured and predicted phases of these elements, in the same method. Most of those were relaxed by a learned potential and then loosely by DFT, which in a few left the potential's cell as it was.", "In our tests the cohesive energies of 22 transition metals missed by 0.4 eV per atom on average, and a compound carries its elements' errors in proportion.", "The states at the Fermi level are averaged over about 0.1 eV.", "A label such as Ru1 counts that element's sites, in the structure's order.", "The formation energy is relative to hcp Hf, hcp Ru and fcc Ir.", "Our list of phases has no other structure of this formula, so none was compared."], "caution": "Some of these results are doubtful; see the notes after them.", "structure": {"cell": {"a": 4.591, "c": 12.881}, "sites": [["Hf", "8g", 0, 0.5, 0.1256], ["Ru", "2a", 0, 0, 0], ["Ru", "4e", 0, 0, 0.2499], ["Ir", "2b", 0, 0, 0.5]], "relaxed_in": "r²SCAN", "before_relaxation": {"source": "a guess, made by putting other elements into another crystal's structure, and relaxing or resizing it with learned potentials", "space_group": "I4/mmm", "cell": {"a": 4.593, "c": 12.993}, "sites": [["Hf", "8g", 0, 0.5, 0.1259], ["Ru", "2a", 0, 0, 0], ["Ru", "4e", 0, 0, 0.2497], ["Ir", "2b", 0, 0, 0.5]]}}, "values": {"formation_energy_eV_per_atom": -0.883, "energy_above_hull_meV_per_atom": 28, "cohesive_energy_eV_per_atom": 7.32, "band_gap_eV": 0.0, "states_at_fermi_level_per_eV_per_atom": 0.42, "unenhanced_sommerfeld_coefficient_mJ_per_K2_per_mol_of_atoms": 0.99, "density_g_per_cm3": 14.79, "volume_Å3_per_atom": 16.97, "magnetic_order": "ferromagnetic", "kind_of_order_is_decided_in_this_method": false, "net_moment_μB_per_formula_unit": 0.34, "formation_energy_with_spin_orbit_eV_per_atom": -0.893, "band_gap_with_spin_orbit_eV": 0.0, "states_at_fermi_level_with_spin_orbit_per_eV_per_atom": 0.42, "dimensions_of_bonding": 3, "is_polar": false, "nearest_neighbours_Å": {"Hf–Ru": 2.8, "Hf–Ir": 2.81}, "neighbours": {"Hf": "6 Ru (4 at 2.80 and 2 at 2.81 Å), 2 Ir at 2.81 Å and 6 Hf (1 at 3.20, 1 at 3.24 and 4 at 3.25 Å)", "Ru1": "8 Hf at 2.81 Å, 2 Ru at 3.22 Å and 4 Ir at 3.25 Å", "Ru2": "8 Hf at 2.80 Å, 5 Ru (1 at 3.22 and 4 at 3.25 Å) and 1 Ir at 3.22 Å", "Ir": "8 Hf at 2.81 Å and 6 Ru (2 at 3.22 and 4 at 3.25 Å)"}, "lowest_mixture_of_other_formulas": [{"formula": "HfRu", "space_group": "Pm-3m", "share_of_atoms": 0.75, "formation_energy_eV_per_atom": -0.864, "structure_is_from": "the Materials Project"}, {"formula": "HfIr", "space_group": "Cmcm", "share_of_atoms": 0.25, "formation_energy_eV_per_atom": -1.053, "structure_is_by_analogy": true}], "energy_above_that_mixture_meV_per_atom": 28}, "notes_on_the_results": {"notes": ["The relaxed crystal is itself among the listed phases, one built by analogy with a form of Sc₄Ru₃Ir.", "The magnetic order is undecided, since the lowest states are too close to rank with confidence. DFT often gives a metal weak moments that the real one lacks, so this one's may not be real."]}, "run_times": {"relaxation_and_ground_state": ["The learned potential PET-MAD, first guess at the structure, which DFT may not use (8 atoms): 17 s on 4 vCPUs (AMD EPYC).", "r²SCAN single point, 9 runs: from 9 s (8 atoms, 243 k-points, light settings) to 69 s (8 atoms, 800 k-points, spin-polarised) on 4 vCPUs (AMD EPYC), summing to 4.5 min.", "r²SCAN single point, 3 runs (16 atoms, spin-polarised): from 27 s (392 k-points) to 32 s (144 k-points, light settings) on 16 vCPUs (AMD EPYC), summing to 87 s.", "r²SCAN relaxation, 6 runs: from 8 s (8 atoms, 256 k-points, spin-polarised, 5 steps) to 53 s (16 atoms, 392 k-points, spin-polarised, 4 steps) on 16 vCPUs (AMD EPYC), summing to 2.4 min.", "r²SCAN single point with band energies (8 atoms, 784 k-points, bands at 153 k-points, spin-polarised): 31 s on 16 vCPUs (AMD EPYC).", "r²SCAN single point with density of states (8 atoms, 147 k-points, 1,176-point k-mesh for the density of states, spin-polarised): 12 s on 16 vCPUs (AMD EPYC).", "r²SCAN+SOC single point with density of states (8 atoms, 147 k-points, 1,176-point k-mesh for the density of states): 32 s on 16 vCPUs (AMD EPYC).", "Together these used 1.7 vCPU-hours."]}}